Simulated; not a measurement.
{"pair": "Li–Zn", "atomic_numbers": [3, 30], "series": ["Short-range repulsion between Li and another atom", "Short-range repulsion between Zn and another atom"], "about": "The energy of two neutral atoms as they're pushed together, over that of the separate atoms in the same method. It sets how an ion scatters and slows in plasma etching, sputtering and implantation. Each value is that of the lowest electronic state found with the nuclei at rest. A real collision can be too fast to stay in that state, and can eject electrons, and in a solid the neighbours change the last few eV.", "method": "All-electron calculations in PySCF, spin-unrestricted, with scalar relativity (spin-free X2C), Gaussian nuclei, density fitting and no spin–orbit coupling. The basis is Dyall's uncontracted all-electron triple-zeta one, to which we added even-tempered diffuse functions, and d and f functions in its gaps. It has no counterpoise correction. Of the functionals, r²SCAN is the main one, and only ωB97M-V has a term for dispersion.", "search": "At each distance r²SCAN searched the spins and the numbers of filled σ, π, δ and φ orbitals, in the like double-zeta basis, with real orbitals and the symmetry C2v. It moved one electron at a time, tried the neighbouring distances' configurations and orbitals, and tried opposite spins on the two atoms. The other methods ranked up to twelve of its configurations within 2 eV of its lowest, in that basis. Its own lowest few and each of theirs were then run in the triple-zeta basis, where each method gives its lowest. They all start from r²SCAN's orbitals, so they can miss a state that it puts higher or lacks, as where Hartree–Fock would part the two spins further, or slide into another of the same symmetry. No solution's stability was tested, so one may be a saddle point, and too high. For each free atom, up to eight within 2 eV were run in every method. A d-block atom was also run from every high-spin filling of its s and d orbitals, and of their hybrids. Under about 100 eV, Hartree–Fock then made a like search of its own for the pair, and gives the lower of its two results. MP2 and CCSD(T) weren't run on that search's states.", "correlated_methods": "CCSD(T) is unrestricted MP2 in the triple-zeta basis, plus the difference between CCSD(T) and MP2 in the double-zeta one, without its highest empty orbitals. For the pair it's the lowest over the configurations that are lowest in r²SCAN, ωB97M-V or MP2. A run with an amplitude over 0.6 has broken down, and isn't counted, for the pair or for an atom. CCSD(T) also needs the same Hartree–Fock determinant in both bases. So under 100 eV it isn't given where a jump in the difference between their MP2 correlation energies suggests otherwise, as at about 0.2% of points. MP2 and CCSD(T) correlate all 33 electrons.", "formulas": "ZBL, Kr–C and Molière aren't calculations of this pair. They're the general screened Coulomb formulas that simulators of sputtering and implantation use, with the last two on Firsov's screening length, as in SDTrimSP's manual (Mutzke et al., report IPP 2019-02).", "numerical_checks": "A sample of 89 pairs was searched again, about twice as widely. Atoms with open d shells are the hardest to search, and there is one such atom in 39 of those pairs, and two in 14. Of the sample's 1845 distances, the second search was over 0.05 eV lower at 5 (at worst by 0.08 eV, for Mg–La at 2.2 Å, or 4% of its energy of 2.11 eV), and the first at 4 (at worst by 0.12 eV, for Br–Zr at 2 Å, or 7.1% of its energy of -1.67 eV). At 24 test geometries of 12 pairs, a much finer grid, exact integrals on the same density, and dropping fewer nearly dependent functions each moved r²SCAN's repulsion by at most 0.004 eV, and at most 0.7%.", "lab_check": "This sort of pair hasn't been checked against measurements, which we have only for pairs of noble gases. Pairs of noble gases missed our check against 26 curves of 14 pairs, which were fitted to the scattering of fast beams between 1954 and 1974, and mostly come from one review (Leonas, Sov. Phys. Usp. 15, 266 (1973)). At the middles of those curves, from 0.4 to 78 eV, r²SCAN's closest approach is off by a mean 5.4% (the mark was 5%, the signed mean is +3.7% and the worst 13%), CCSD(T)'s by 5.4% and the ZBL formula's by 9.7%. In its changes between pairs, of a mean 0.61 Å, r²SCAN is off by 21% (the mark was a third), with the right sign in 219 of the 222 over 0.1 Å.", "free_atoms_in_r²SCAN": {"Li": {"spin": 1, "highest_filled_level_eV": -3.26}, "Zn": {"spin": 0, "highest_filled_level_eV": -6.22}}, "energies_eV": [{"distance_Å": 0.07, "r²SCAN": 10996.1, "LDA": 10995.7, "PBE0": 10996.0, "ωB97M-V": 10997.2, "Hartree–Fock": 10995.4, "MP2": 10996.8, "CCSD(T)": 10996.0, "ZBL": 11106.0, "Kr–C": 11307.8, "Molière": 10762.2}, {"distance_Å": 0.1, "r²SCAN": 6443.1, "LDA": 6441.7, "PBE0": 6442.8, "ωB97M-V": 6443.8, "Hartree–Fock": 6442.3, "MP2": 6443.7, "CCSD(T)": 6442.8, "ZBL": 6513.2, "Kr–C": 6623.4, "Molière": 6323.1}, {"distance_Å": 0.125, "r²SCAN": 4499.4, "LDA": 4497.6, "PBE0": 4499.1, "ωB97M-V": 4500.2, "Hartree–Fock": 4498.8, "MP2": 4500.2, "CCSD(T)": 4499.3, "ZBL": 4546.4, "Kr–C": 4621.6, "Molière": 4420.7}, {"distance_Å": 0.15, "r²SCAN": 3283.9, "LDA": 3282.1, "PBE0": 3283.7, "ωB97M-V": 3284.7, "Hartree–Fock": 3283.2, "MP2": 3284.9, "CCSD(T)": 3283.9, "ZBL": 3330.3, "Kr–C": 3389.2, "Molière": 3246.5}, {"distance_Å": 0.2, "r²SCAN": 1883.6, "LDA": 1882.5, "PBE0": 1883.5, "ωB97M-V": 1884.2, "Hartree–Fock": 1882.0, "MP2": 1884.3, "CCSD(T)": 1883.2, "ZBL": 1961.4, "Kr–C": 2010.2, "Molière": 1933.1}, {"distance_Å": 0.25, "r²SCAN": 1155.1, "LDA": 1154.6, "PBE0": 1155.2, "ωB97M-V": 1155.7, "Hartree–Fock": 1153.1, "MP2": 1155.7, "CCSD(T)": 1154.6, "ZBL": 1252.1, "Kr–C": 1298.3, "Molière": 1259.7}, {"distance_Å": 0.3, "r²SCAN": 749.9, "LDA": 749.5, "PBE0": 750.0, "ωB97M-V": 750.5, "Hartree–Fock": 747.9, "MP2": 750.5, "CCSD(T)": 749.5, "ZBL": 843.1, "Kr–C": 886.2, "Molière": 873.3}, {"distance_Å": 0.35, "r²SCAN": 512.6, "LDA": 512.0, "PBE0": 512.7, "ωB97M-V": 513.2, "Hartree–Fock": 510.8, "MP2": 513.3, "CCSD(T)": 512.3, "ZBL": 590.3, "Kr–C": 628.9, "Molière": 633.3}, {"distance_Å": 0.4, "r²SCAN": 366.2, "LDA": 365.4, "PBE0": 366.4, "ωB97M-V": 366.9, "Hartree–Fock": 365.1, "MP2": 367.1, "CCSD(T)": 366.3, "ZBL": 426.0, "Kr–C": 459.4, "Molière": 474.9}, {"distance_Å": 0.45, "r²SCAN": 270.7, "LDA": 269.7, "PBE0": 271.0, "ωB97M-V": 271.5, "Hartree–Fock": 270.3, "MP2": 271.8, "CCSD(T)": 271.2, "ZBL": 315.1, "Kr–C": 343.2, "Molière": 365.4}, {"distance_Å": 0.5, "r²SCAN": 204.6, "LDA": 203.4, "PBE0": 205.1, "ωB97M-V": 205.5, "Hartree–Fock": 205.0, "MP2": 205.9, "CCSD(T)": 205.4, "ZBL": 237.8, "Kr–C": 261.2, "Molière": 286.6}, {"distance_Å": 0.6, "r²SCAN": 120.4, "LDA": 118.9, "PBE0": 120.8, "ωB97M-V": 121.0, "Hartree–Fock": 121.7, "MP2": 121.3, "CCSD(T)": 121.1, "ZBL": 142.3, "Kr–C": 158.1, "Molière": 184.1}, {"distance_Å": 0.7, "r²SCAN": 72.05, "LDA": 70.8, "PBE0": 72.43, "ωB97M-V": 72.52, "Hartree–Fock": 73.55, "MP2": 72.61, "CCSD(T)": 72.63, "ZBL": 89.5, "Kr–C": 100.2, "Molière": 122.9}, {"distance_Å": 0.8, "r²SCAN": 44.3, "LDA": 43.3, "PBE0": 44.65, "ωB97M-V": 44.68, "Hartree–Fock": 45.75, "MP2": 44.78, "CCSD(T)": 44.75, "ZBL": 58.48, "Kr–C": 65.88, "Molière": 84.24}, {"distance_Å": 0.9, "r²SCAN": 28.34, "LDA": 27.54, "PBE0": 28.67, "ωB97M-V": 28.67, "Hartree–Fock": 29.55, "MP2": 28.8, "CCSD(T)": 28.72, "ZBL": 39.35, "Kr–C": 44.58, "Molière": 58.81}, {"distance_Å": 1.0, "r²SCAN": 18.95, "LDA": 18.3, "PBE0": 19.26, "ωB97M-V": 19.25, "Hartree–Fock": 20.03, "MP2": 19.41, "CCSD(T)": 19.3, "ZBL": 27.11, "Kr–C": 30.88, "Molière": 41.63}, {"distance_Å": 1.1, "r²SCAN": 13.17, "LDA": 12.63, "PBE0": 13.47, "ωB97M-V": 13.45, "Hartree–Fock": 14.2, "MP2": 13.64, "CCSD(T)": 13.52, "ZBL": 19.03, "Kr–C": 21.8, "Molière": 29.78}, {"distance_Å": 1.2, "r²SCAN": 9.419, "LDA": 8.967, "PBE0": 9.7, "ωB97M-V": 9.677, "Hartree–Fock": 10.42, "MP2": 9.877, "CCSD(T)": 9.766, "ZBL": 13.58, "Kr–C": 15.63, "Molière": 21.49}, {"distance_Å": 1.3, "r²SCAN": 6.848, "LDA": 6.46, "PBE0": 7.111, "ωB97M-V": 7.086, "Hartree–Fock": 7.828, "MP2": 7.285, "CCSD(T)": 7.191, "ZBL": 9.827, "Kr–C": 11.35, "Molière": 15.62}, {"distance_Å": 1.4, "r²SCAN": 5.016, "LDA": 4.676, "PBE0": 5.258, "ωB97M-V": 5.233, "Hartree–Fock": 5.972, "MP2": 5.421, "CCSD(T)": 5.346, "ZBL": 7.201, "Kr–C": 8.324, "Molière": 11.42}, {"distance_Å": 1.5, "r²SCAN": 3.679, "LDA": 3.379, "PBE0": 3.9, "ωB97M-V": 3.876, "Hartree–Fock": 4.601, "MP2": 4.05, "CCSD(T)": 3.993, "ZBL": 5.337, "Kr–C": 6.159, "Molière": 8.392}, {"distance_Å": 1.6, "r²SCAN": 2.697, "LDA": 2.431, "PBE0": 2.898, "ωB97M-V": 2.876, "Hartree–Fock": 3.573, "MP2": 3.036, "CCSD(T)": 2.991, "ZBL": 3.998, "Kr–C": 4.589, "Molière": 6.195}, {"distance_Å": 1.8, "r²SCAN": 1.459, "LDA": 1.255, "PBE0": 1.627, "ωB97M-V": 1.611, "Hartree–Fock": 2.224, "MP2": 1.756, "CCSD(T)": 1.719, "ZBL": 2.309, "Kr–C": 2.591, "Molière": 3.414}, {"distance_Å": 2.0, "r²SCAN": 0.644, "LDA": 0.444, "PBE0": 0.766, "ωB97M-V": 0.782, "Hartree–Fock": 1.317, "MP2": 0.918, "CCSD(T)": 0.867, "ZBL": 1.38, "Kr–C": 1.488, "Molière": 1.905}, {"distance_Å": 2.2, "r²SCAN": 0.148, "LDA": 0.0, "PBE0": 0.262, "ωB97M-V": 0.276, "Hartree–Fock": 0.731, "MP2": 0.437, "CCSD(T)": 0.372, "ZBL": 0.85, "Kr–C": 0.866, "Molière": 1.074}, {"distance_Å": 2.4, "r²SCAN": -0.108, "LDA": -0.216, "PBE0": -0.002, "ωB97M-V": 0.02, "Hartree–Fock": 0.395, "MP2": 0.187, "CCSD(T)": 0.112, "ZBL": 0.537, "Kr–C": 0.509, "Molière": 0.611}, {"distance_Å": 2.6, "r²SCAN": -0.223, "LDA": -0.304, "PBE0": -0.126, "ωB97M-V": -0.093, "Hartree–Fock": 0.212, "MP2": 0.066, "CCSD(T)": -0.012, "ZBL": 0.347, "Kr–C": 0.301, "Molière": 0.349}], "closest_approach": {"about": "The turning point of a head-on collision with that energy in the centre-of-mass frame, by interpolating each method's energies.", "values": [{"energy_eV": 1, "distance_Å": {"r²SCAN": 1.901, "LDA": 1.853, "PBE0": 1.935, "ωB97M-V": 1.938, "Hartree–Fock": 2.095, "MP2": 1.975, "CCSD(T)": 1.961, "ZBL": 2.132, "Kr–C": 2.146, "Molière": 2.225}, "formulas'_errors_in_%_of_r²SCAN's_distance": {"ZBL": 12.1, "Kr–C": 12.9, "Molière": 17.0}, "of_the_methods_but_Hartree–Fock": {"spread_in_%_of_r²SCAN's_distance": 6.4, "against_ZBL": "all stop the atoms closer together"}}, {"energy_eV": 3, "distance_Å": {"r²SCAN": 1.566, "LDA": 1.536, "PBE0": 1.588, "ωB97M-V": 1.586, "Hartree–Fock": 1.673, "MP2": 1.604, "CCSD(T)": 1.599, "ZBL": 1.703, "Kr–C": 1.748, "Molière": 1.844}, "formulas'_errors_in_%_of_r²SCAN's_distance": {"ZBL": 8.8, "Kr–C": 11.7, "Molière": 17.8}, "of_the_methods_but_Hartree–Fock": {"spread_in_%_of_r²SCAN's_distance": 4.3, "against_ZBL": "all stop the atoms closer together"}}, {"energy_eV": 10, "distance_Å": {"r²SCAN": 1.182, "LDA": 1.168, "PBE0": 1.19, "ωB97M-V": 1.19, "Hartree–Fock": 1.214, "MP2": 1.196, "CCSD(T)": 1.192, "ZBL": 1.294, "Kr–C": 1.34, "Molière": 1.443}, "formulas'_errors_in_%_of_r²SCAN's_distance": {"ZBL": 9.5, "Kr–C": 13.4, "Molière": 22.1}, "of_the_methods_but_Hartree–Fock": {"spread_in_%_of_r²SCAN's_distance": 2.4, "against_ZBL": "all stop the atoms closer together"}}, {"energy_eV": 30, "distance_Å": {"r²SCAN": 0.887, "LDA": 0.88, "PBE0": 0.889, "ωB97M-V": 0.889, "Hartree–Fock": 0.896, "MP2": 0.89, "CCSD(T)": 0.89, "ZBL": 0.972, "Kr–C": 1.008, "Molière": 1.098}, "formulas'_errors_in_%_of_r²SCAN's_distance": {"ZBL": 9.7, "Kr–C": 13.7, "Molière": 23.8}, "of_the_methods_but_Hartree–Fock": {"spread_in_%_of_r²SCAN's_distance": 1.1, "against_ZBL": "all stop the atoms closer together"}}, {"energy_eV": 100, "distance_Å": {"r²SCAN": 0.636, "LDA": 0.633, "PBE0": 0.636, "ωB97M-V": 0.637, "Hartree–Fock": 0.638, "MP2": 0.637, "CCSD(T)": 0.637, "ZBL": 0.675, "Kr–C": 0.701, "Molière": 0.754}, "formulas'_errors_in_%_of_r²SCAN's_distance": {"ZBL": 6.2, "Kr–C": 10.2, "Molière": 18.6}, "of_the_methods_but_Hartree–Fock": {"spread_in_%_of_r²SCAN's_distance": 0.6, "against_ZBL": "all stop the atoms closer together"}}, {"energy_eV": 300, "distance_Å": {"r²SCAN": 0.4325, "LDA": 0.432, "PBE0": 0.4327, "ωB97M-V": 0.433, "Hartree–Fock": 0.4321, "MP2": 0.4331, "CCSD(T)": 0.4327, "ZBL": 0.4585, "Kr–C": 0.4743, "Molière": 0.4903}, "formulas'_errors_in_%_of_r²SCAN's_distance": {"ZBL": 6.0, "Kr–C": 9.7, "Molière": 13.4}, "of_the_methods_but_Hartree–Fock": {"spread_in_%_of_r²SCAN's_distance": 0.3, "against_ZBL": "all stop the atoms closer together"}}, {"energy_eV": 1000, "distance_Å": {"r²SCAN": 0.266, "LDA": 0.266, "PBE0": 0.266, "ωB97M-V": 0.2661, "Hartree–Fock": 0.2658, "MP2": 0.2661, "CCSD(T)": 0.266, "ZBL": 0.2777, "Kr–C": 0.2835, "Molière": 0.2807}, "formulas'_errors_in_%_of_r²SCAN's_distance": {"ZBL": 4.4, "Kr–C": 6.6, "Molière": 5.5}, "of_the_methods_but_Hartree–Fock": {"spread_in_%_of_r²SCAN's_distance": 0.0, "against_ZBL": "all stop the atoms closer together"}}, {"energy_eV": 3000, "distance_Å": {"r²SCAN": 0.1576, "LDA": 0.1575, "PBE0": 0.1576, "ωB97M-V": 0.1576, "Hartree–Fock": 0.1576, "MP2": 0.1576, "CCSD(T)": 0.1576, "ZBL": 0.1591, "Kr–C": 0.1608, "Molière": 0.1569}, "formulas'_errors_in_%_of_r²SCAN's_distance": {"ZBL": 1.0, "Kr–C": 2.0, "Molière": -0.4}, "of_the_methods_but_Hartree–Fock": {"spread_in_%_of_r²SCAN's_distance": 0.0, "against_ZBL": "all stop the atoms closer together"}}]}, "momentum_transfer_cross_section": {"about": "The classical scattering integral of 1 − cos θ over the impact area, at that energy in the centre-of-mass frame, by our own quadrature. A calculated curve counts only where it's positive, so the pair's attraction is left out. The nuclear stopping is the energy that the moving atom loses to one at rest, integrated over the impact area, and so is that area times half its loss in a head-on collision. It's for the elements' mean masses, and leaves out electronic stopping.", "values": [{"energy_eV": 100, "area_Å²": {"r²SCAN": 1.58, "LDA": 1.56, "PBE0": 1.58, "ωB97M-V": 1.58, "Hartree–Fock": 1.59, "MP2": 1.58, "CCSD(T)": 1.58, "ZBL": 1.83, "Kr–C": 1.97, "Molière": 2.32}, "formulas'_errors_in_%_of_r²SCAN's_area": {"ZBL": 16.0, "Kr–C": 24.9, "Molière": 47.4}, "nuclear_stopping": {"Li on Zn": {"energy_in_the_laboratory_eV": 111, "eV_Å²": {"r²SCAN": 30.2, "ZBL": 35.1}}, "Zn on Li": {"energy_in_the_laboratory_eV": 1042, "eV_Å²": {"r²SCAN": 285.0, "ZBL": 330.0}}}}, {"energy_eV": 300, "area_Å²": {"r²SCAN": 0.791, "LDA": 0.787, "PBE0": 0.792, "ωB97M-V": 0.793, "Hartree–Fock": 0.792, "MP2": 0.794, "CCSD(T)": 0.793, "ZBL": 0.885, "Kr–C": 0.952, "Molière": 1.06}, "formulas'_errors_in_%_of_r²SCAN's_area": {"ZBL": 11.9, "Kr–C": 20.3, "Molière": 34.5}, "nuclear_stopping": {"Li on Zn": {"energy_in_the_laboratory_eV": 332, "eV_Å²": {"r²SCAN": 45.6, "ZBL": 51.0}}, "Zn on Li": {"energy_in_the_laboratory_eV": 3126, "eV_Å²": {"r²SCAN": 429.0, "ZBL": 480.0}}}}, {"energy_eV": 1000, "area_Å²": {"r²SCAN": 0.315, "LDA": 0.315, "PBE0": 0.315, "ωB97M-V": 0.315, "Hartree–Fock": 0.314, "MP2": 0.315, "CCSD(T)": 0.315, "ZBL": 0.351, "Kr–C": 0.371, "Molière": 0.379}, "formulas'_errors_in_%_of_r²SCAN's_area": {"ZBL": 11.3, "Kr–C": 17.7, "Molière": 20.1}, "nuclear_stopping": {"Li on Zn": {"energy_in_the_laboratory_eV": 1106, "eV_Å²": {"r²SCAN": 60.5, "ZBL": 67.3}}, "Zn on Li": {"energy_in_the_laboratory_eV": 10421, "eV_Å²": {"r²SCAN": 570.0, "ZBL": 634.0}}}}, {"energy_eV": 3000, "area_Å²": {"r²SCAN": 0.122, "LDA": 0.122, "PBE0": 0.122, "ωB97M-V": 0.122, "Hartree–Fock": 0.121, "MP2": 0.122, "CCSD(T)": 0.122, "ZBL": 0.128, "Kr–C": 0.133, "Molière": 0.129}, "formulas'_errors_in_%_of_r²SCAN's_area": {"ZBL": 5.6, "Kr–C": 9.0, "Molière": 5.7}, "nuclear_stopping": {"Li on Zn": {"energy_in_the_laboratory_eV": 3318, "eV_Å²": {"r²SCAN": 70.0, "ZBL": 73.9}}, "Zn on Li": {"energy_in_the_laboratory_eV": 31262, "eV_Å²": {"r²SCAN": 660.0, "ZBL": 696.0}}}}]}, "electronic_states": {"about": "In r²SCAN. The screening is the energy as a share of the bare nuclei's repulsion. The spin is the excess of electrons with one spin over those with the other, or 2S. Where S² is well over S(S + 1), the determinant mixes several spin states, and its spin needn't be the true ground state's. Other methods' spins are given where their lowest configuration's differs. A dipole is positive if the second atom's end is. The next configuration's energy is over the lowest's, and is given only where one that was run lies within 1 eV. It has to differ in its numbers of σ, π, δ or φ electrons, or of doubly filled orbitals.", "values": [{"distance_Å": 0.07, "screening": 0.594, "electrons": "15 σ, 14 π, 4 δ", "spin": 3, "S²": 3.75, "highest_filled_level_eV": -5.98, "dipole_D": -0.08, "starts_tried": 9}, {"distance_Å": 0.1, "screening": 0.497, "electrons": "15 σ, 14 π, 4 δ", "spin": 3, "S²": 3.75, "highest_filled_level_eV": -5.92, "dipole_D": -0.01, "starts_tried": 10}, {"distance_Å": 0.125, "screening": 0.434, "electrons": "15 σ, 14 π, 4 δ", "spin": 3, "S²": 3.75, "highest_filled_level_eV": -5.86, "dipole_D": 0.1, "starts_tried": 10}, {"distance_Å": 0.15, "screening": 0.38, "electrons": "15 σ, 14 π, 4 δ", "spin": 3, "S²": 3.75, "highest_filled_level_eV": -5.79, "dipole_D": 0.19, "next_configuration_eV": 0.92, "starts_tried": 10}, {"distance_Å": 0.2, "screening": 0.291, "electrons": "15 σ, 14 π, 4 δ", "spin": 3, "S²": 3.75, "highest_filled_level_eV": -5.63, "dipole_D": 0.24, "next_configuration_eV": 0.58, "starts_tried": 10}, {"distance_Å": 0.25, "screening": 0.223, "electrons": "15 σ, 14 π, 4 δ", "spin": 3, "S²": 3.75, "highest_filled_level_eV": -5.52, "dipole_D": 0.17, "next_configuration_eV": 0.42, "starts_tried": 10}, {"distance_Å": 0.3, "screening": 0.174, "electrons": "15 σ, 14 π, 4 δ", "spin": 3, "S²": 3.75, "highest_filled_level_eV": -5.46, "dipole_D": 0.04, "spin_in_other_methods": {"ωB97M-V": 1}, "next_configuration_eV": 0.38, "starts_tried": 10}, {"distance_Å": 0.35, "screening": 0.138, "electrons": "15 σ, 14 π, 4 δ", "spin": 3, "S²": 3.75, "highest_filled_level_eV": -5.4, "dipole_D": -0.12, "spin_in_other_methods": {"LDA": 1, "ωB97M-V": 1}, "next_configuration_eV": 0.38, "starts_tried": 10}, {"distance_Å": 0.4, "screening": 0.113, "electrons": "15 σ, 14 π, 4 δ", "spin": 3, "S²": 3.75, "highest_filled_level_eV": -5.33, "dipole_D": -0.3, "spin_in_other_methods": {"LDA": 1, "ωB97M-V": 1}, "next_configuration_eV": 0.37, "starts_tried": 10}, {"distance_Å": 0.45, "screening": 0.094, "electrons": "15 σ, 14 π, 4 δ", "spin": 3, "S²": 3.75, "highest_filled_level_eV": -5.23, "dipole_D": -0.53, "spin_in_other_methods": {"LDA": 1, "ωB97M-V": 1}, "next_configuration_eV": 0.31, "starts_tried": 10}, {"distance_Å": 0.5, "screening": 0.0789, "electrons": "15 σ, 14 π, 4 δ", "spin": 3, "S²": 3.75, "highest_filled_level_eV": -5.1, "dipole_D": -0.8, "spin_in_other_methods": {"LDA": 1, "ωB97M-V": 1, "CCSD(T)": 1}, "next_configuration_eV": 0.21, "starts_tried": 10}, {"distance_Å": 0.6, "screening": 0.0557, "electrons": "16 σ, 13 π, 4 δ", "spin": 1, "S²": 0.76, "highest_filled_level_eV": -4.57, "dipole_D": -3.78, "spin_in_other_methods": {"Hartree–Fock": 3}, "next_configuration_eV": 0.09, "starts_tried": 11}, {"distance_Å": 0.7, "screening": 0.0389, "electrons": "16 σ, 13 π, 4 δ", "spin": 1, "S²": 0.76, "highest_filled_level_eV": -4.28, "dipole_D": -3.71, "spin_in_other_methods": {"Hartree–Fock": 3}, "next_configuration_eV": 0.51, "starts_tried": 11}, {"distance_Å": 0.8, "screening": 0.0273, "electrons": "16 σ, 13 π, 4 δ", "spin": 1, "S²": 0.76, "highest_filled_level_eV": -4.05, "dipole_D": -3.33, "next_configuration_eV": 0.94, "starts_tried": 11}, {"distance_Å": 0.9, "screening": 0.0197, "electrons": "16 σ, 13 π, 4 δ", "spin": 1, "S²": 0.76, "highest_filled_level_eV": -3.86, "dipole_D": -3.04, "starts_tried": 11}, {"distance_Å": 1.0, "screening": 0.0146, "electrons": "16 σ, 13 π, 4 δ", "spin": 1, "S²": 0.76, "highest_filled_level_eV": -3.69, "dipole_D": -2.87, "starts_tried": 9}, {"distance_Å": 1.1, "screening": 0.0112, "electrons": "16 σ, 13 π, 4 δ", "spin": 1, "S²": 0.76, "highest_filled_level_eV": -3.52, "dipole_D": -2.77, "starts_tried": 9}, {"distance_Å": 1.2, "screening": 0.00872, "electrons": "16 σ, 13 π, 4 δ", "spin": 1, "S²": 0.76, "highest_filled_level_eV": -3.35, "dipole_D": -2.69, "next_configuration_eV": 0.93, "starts_tried": 8}, {"distance_Å": 1.3, "screening": 0.00687, "electrons": "16 σ, 13 π, 4 δ", "spin": 1, "S²": 0.76, "highest_filled_level_eV": -3.19, "dipole_D": -2.63, "next_configuration_eV": 0.81, "starts_tried": 7}, {"distance_Å": 1.4, "screening": 0.00542, "electrons": "16 σ, 13 π, 4 δ", "spin": 1, "S²": 0.76, "highest_filled_level_eV": -3.04, "dipole_D": -2.59, "next_configuration_eV": 0.67, "starts_tried": 7}, {"distance_Å": 1.5, "screening": 0.00426, "electrons": "16 σ, 13 π, 4 δ", "spin": 1, "S²": 0.76, "highest_filled_level_eV": -2.91, "dipole_D": -2.57, "next_configuration_eV": 0.53, "starts_tried": 7}, {"distance_Å": 1.6, "screening": 0.00333, "electrons": "16 σ, 13 π, 4 δ", "spin": 1, "S²": 0.76, "highest_filled_level_eV": -2.79, "dipole_D": -2.58, "next_configuration_eV": 0.38, "starts_tried": 6}, {"distance_Å": 1.8, "screening": 0.00203, "electrons": "16 σ, 13 π, 4 δ", "spin": 1, "S²": 0.76, "highest_filled_level_eV": -2.61, "dipole_D": -2.66, "next_configuration_eV": 0.08, "starts_tried": 6}, {"distance_Å": 2.0, "screening": 0.000994, "electrons": "17 σ, 12 π, 4 δ", "spin": 1, "S²": 0.76, "highest_filled_level_eV": -2.91, "dipole_D": -0.32, "next_configuration_eV": 0.2, "starts_tried": 6}, {"distance_Å": 2.2, "screening": 0.000251, "electrons": "17 σ, 12 π, 4 δ", "spin": 1, "S²": 0.76, "highest_filled_level_eV": -2.97, "dipole_D": -0.68, "next_configuration_eV": 0.44, "starts_tried": 6}, {"distance_Å": 2.4, "screening": -0.0002, "electrons": "17 σ, 12 π, 4 δ", "spin": 1, "S²": 0.76, "highest_filled_level_eV": -3.03, "dipole_D": -0.89, "next_configuration_eV": 0.65, "starts_tried": 6}, {"distance_Å": 2.6, "screening": -0.000448, "electrons": "17 σ, 12 π, 4 δ", "spin": 1, "S²": 0.76, "highest_filled_level_eV": -3.08, "dipole_D": -1.0, "next_configuration_eV": 0.84, "starts_tried": 6}]}, "convergence_with_the_basis": [{"distance_Å": 0.15, "r²SCAN_eV": {"double_zeta": 3293.3, "triple_zeta": 3283.9, "quadruple_zeta": 3282.8}, "triple_over_quadruple_in_%": 0.0}, {"distance_Å": 0.45, "r²SCAN_eV": {"double_zeta": 272.7, "triple_zeta": 270.7, "quadruple_zeta": 270.5}, "triple_over_quadruple_in_%": 0.1}, {"distance_Å": 0.9, "r²SCAN_eV": {"double_zeta": 28.6, "triple_zeta": 28.34, "quadruple_zeta": 28.32}, "triple_over_quadruple_in_%": 0.1}, {"distance_Å": 1.6, "r²SCAN_eV": {"double_zeta": 2.748, "triple_zeta": 2.697, "quadruple_zeta": 2.689}, "triple_over_quadruple_in_%": 0.3}], "against_VASP": {"about": "How close VASP's PAW files can come. These are other runs than those above: r²SCAN without spin and with Fermi smearing of 0.3 eV, for the pair and its atoms, so that both codes treat spin and occupations alike. The values are free energies. VASP had its PBE-made files, a cubic box of 11 Å and the stated cutoff. Its error is against PySCF with all electrons, and includes those of its frozen cores, its overlapping spheres, its cutoff and its box, and that of PySCF's basis. The box's reached 3.5% in tests with Cs, at 3 eV. VASP's error is given as a percentage only where the all-electron repulsion is over 3 eV. A null is a run that didn't converge or finish, as VASP's may not where its spheres overlap far.", "values": [{"distance_Å": 0.5, "all_electrons_eV": 204.8, "VASP_eV": {"Li and Zn at 400 eV": 81.42, "Li_sv and Zn at 500 eV": 203.3, "Li_AE_GW and Zn_sv_GW at 900 eV": 346.6}, "error_in_%": {"Li and Zn at 400 eV": -60.2, "Li_sv and Zn at 500 eV": -0.7, "Li_AE_GW and Zn_sv_GW at 900 eV": 69.3}}, {"distance_Å": 0.6, "all_electrons_eV": 120.3, "VASP_eV": {"Li and Zn at 400 eV": 46.44, "Li_sv and Zn at 500 eV": 106.3, "Li_AE_GW and Zn_sv_GW at 900 eV": 180.6}, "error_in_%": {"Li and Zn at 400 eV": -61.4, "Li_sv and Zn at 500 eV": -11.6, "Li_AE_GW and Zn_sv_GW at 900 eV": 50.1}}, {"distance_Å": 0.7, "all_electrons_eV": 71.92, "VASP_eV": {"Li and Zn at 400 eV": 27.75, "Li_sv and Zn at 500 eV": 51.14, "Li_AE_GW and Zn_sv_GW at 900 eV": 94.9}, "error_in_%": {"Li and Zn at 400 eV": -61.4, "Li_sv and Zn at 500 eV": -28.9, "Li_AE_GW and Zn_sv_GW at 900 eV": 32.0}}, {"distance_Å": 0.8, "all_electrons_eV": 44.14, "VASP_eV": {"Li and Zn at 400 eV": 18.12, "Li_sv and Zn at 500 eV": 19.66, "Li_AE_GW and Zn_sv_GW at 900 eV": 51.75}, "error_in_%": {"Li and Zn at 400 eV": -58.9, "Li_sv and Zn at 500 eV": -55.5, "Li_AE_GW and Zn_sv_GW at 900 eV": 17.3}}, {"distance_Å": 0.9, "all_electrons_eV": 28.16, "VASP_eV": {"Li and Zn at 400 eV": 13.35, "Li_sv and Zn at 500 eV": 9.004, "Li_AE_GW and Zn_sv_GW at 900 eV": 30.5}, "error_in_%": {"Li and Zn at 400 eV": -52.6, "Li_sv and Zn at 500 eV": -68.0, "Li_AE_GW and Zn_sv_GW at 900 eV": 8.3}}, {"distance_Å": 1.0, "all_electrons_eV": 18.76, "VASP_eV": {"Li and Zn at 400 eV": 10.85, "Li_sv and Zn at 500 eV": 9.548, "Li_AE_GW and Zn_sv_GW at 900 eV": 19.6}, "error_in_%": {"Li and Zn at 400 eV": -42.2, "Li_sv and Zn at 500 eV": -49.1, "Li_AE_GW and Zn_sv_GW at 900 eV": 4.4}}, {"distance_Å": 1.1, "all_electrons_eV": 12.98, "VASP_eV": {"Li and Zn at 400 eV": 9.127, "Li_sv and Zn at 500 eV": 10.25, "Li_AE_GW and Zn_sv_GW at 900 eV": 13.45}, "error_in_%": {"Li and Zn at 400 eV": -29.7, "Li_sv and Zn at 500 eV": -21.1, "Li_AE_GW and Zn_sv_GW at 900 eV": 3.6}}, {"distance_Å": 1.2, "all_electrons_eV": 9.23, "VASP_eV": {"Li and Zn at 400 eV": 7.551, "Li_sv and Zn at 500 eV": 8.932, "Li_AE_GW and Zn_sv_GW at 900 eV": 9.543}, "error_in_%": {"Li and Zn at 400 eV": -18.2, "Li_sv and Zn at 500 eV": -3.2, "Li_AE_GW and Zn_sv_GW at 900 eV": 3.4}}, {"distance_Å": 1.3, "all_electrons_eV": 6.656, "VASP_eV": {"Li and Zn at 400 eV": 6.021, "Li_sv and Zn at 500 eV": 6.943, "Li_AE_GW and Zn_sv_GW at 900 eV": 6.837}, "error_in_%": {"Li and Zn at 400 eV": -9.5, "Li_sv and Zn at 500 eV": 4.3, "Li_AE_GW and Zn_sv_GW at 900 eV": 2.7}}, {"distance_Å": 1.4, "all_electrons_eV": 4.817, "VASP_eV": {"Li and Zn at 400 eV": 4.612, "Li_sv and Zn at 500 eV": 5.065, "Li_AE_GW and Zn_sv_GW at 900 eV": 4.912}, "error_in_%": {"Li and Zn at 400 eV": -4.3, "Li_sv and Zn at 500 eV": 5.1, "Li_AE_GW and Zn_sv_GW at 900 eV": 2.0}}, {"distance_Å": 1.5, "all_electrons_eV": 3.47, "VASP_eV": {"Li and Zn at 400 eV": 3.42, "Li_sv and Zn at 500 eV": 3.607, "Li_AE_GW and Zn_sv_GW at 900 eV": 3.521}, "error_in_%": {"Li and Zn at 400 eV": -1.4, "Li_sv and Zn at 500 eV": 3.9, "Li_AE_GW and Zn_sv_GW at 900 eV": 1.5}}, {"distance_Å": 1.6, "all_electrons_eV": 2.471, "VASP_eV": {"Li and Zn at 400 eV": 2.473, "Li_sv and Zn at 500 eV": 2.544, "Li_AE_GW and Zn_sv_GW at 900 eV": 2.502}}]}, "run_times": ["a free atom's levels in PySCF, in r²SCAN and then Hartree–Fock, to choose its frozen core, 2 runs (1 atoms): 3 s each on 16 vCPUs (AMD EPYC).", "all-electron runs of a free atom in PySCF: a search of its configurations in r²SCAN, and then LDA, PBE0, ωB97M-V, Hartree–Fock, MP2 and CCSD(T), 2 runs (1 atoms): 7 to 52 s each on 16 vCPUs (AMD EPYC).", "all-electron runs of the pair at each distance in PySCF: a search of its configurations in r²SCAN, and then LDA, PBE0, ωB97M-V, Hartree–Fock, MP2 and CCSD(T) (2 atoms): 2,255 s on 16 vCPUs (Intel Xeon).", "a search of the pair's configurations, in all-electron Hartree–Fock in PySCF (2 atoms): 91 s on 16 vCPUs (Intel Xeon).", "all-electron r²SCAN single points without spin in PySCF, of the pair and its atoms (2 atoms): 29 s on 16 vCPUs (Intel Xeon)."]}